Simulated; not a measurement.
{"formula": "CdZnSe2", "space_group": "R3m", "property": "point defect", "of": {"defect": "Zn vacancy"}, "method": {"name": "r²SCAN+rVV10 supercell at one k-point, searched from several starting structures in PBEsol, corrected for its size, and set against HSE06's band edges", "program": "VASP 6.6.1, with our DFT code for the band edges and the permittivity, and pydefect 0.10.1 for the correction", "known_error": "This sort of defect wasn't checked systematically, but donors' levels deeper than 0.1 eV were 0.4 eV from measured ones on average, and anion vacancies' 0.6 eV, and localised holes were up to 0.8 eV too deep; formation energies were 0.5 eV off for Schottky and Frenkel pairs, nearly all in halides, and a like calculation of neutral oxygen vacancies was 0.8 eV off."}, "notes": ["Charges from +4 to −2 were calculated, in a supercell of 48 atoms whose images lie 11.0 Å apart. There, at one mean-value k-point, away from Γ, VASP relaxed 28 defect structures with PBEsol, and then, with r²SCAN+rVV10, the best at each charge that the defect held. A relaxation stops, often at its first step in the second functional, once it is predicted to gain under 4 meV more in the first or 8 meV in the second, and that gain is counted. One that runs out of steps may have up to 50 meV left. The size correction (after Kumagai and Oba) uses a static permittivity of 9.6 to 10.0 by axis.", "At a charge of 0 or above, the vacancy's holes can bond the anions around it in many ways. So further starting structures brought those anions together, or moved one towards the empty site. The most promising new structures, if any, were also relaxed in r²SCAN+rVV10, and count where it finds them clearly lower. A still lower one isn't ruled out.", "The remaining notes are on the crystal's structure and ground state.", "The gap in r²SCAN+rVV10 is typically 20 to 30% too narrow, by our tests."], "caution": "Some of these results are doubtful; see the notes after them.", "values": {"host_band_gap_eV": 1.73, "stable_charges": null, "transition_levels": [{"charges": "0/-1", "above_valence_band_eV": null, "below_conduction_band_eV": null}, {"charges": "-1/-2", "above_valence_band_eV": 0.74, "below_conduction_band_eV": 0.98}], "formation_energy_with_fermi_level_at_valence_band_top_eV": {"+2": 1.91, "0": null, "-1": 2.24, "-2": 2.99}, "formation_energy_with_fermi_level_in_mid_gap_eV": 1.26, "growth_for_these_energies": {"favours_the_defect": "most", "chemical_potentials_from_elements_at_0_K_eV": {"Zn": -1.66}, "in_equilibrium_with": ["the phases into which the crystal would decompose, in its place", "elemental Se", "solid ZnSe from the Materials Project"]}, "opposite_growth": {"chemical_potentials_from_elements_at_0_K_eV": {"Zn": -0.2}, "in_equilibrium_with": ["the phases into which the crystal would decompose, in its place", "elemental Cd", "solid CdSe from the Materials Project", "solid ZnSe from the Materials Project"], "adds_to_formation_energy_eV": 1.45}, "unpaired_electrons": {"-1": 1, "-2": 0}}, "structure": {"cell": {"a": 4.135, "c": 20.51}, "sites": [["Cd", "3a", 0, 0, 0], ["Zn", "3a", 0, 0, 0.4974], ["Se", "3a", 0, 0, 0.1282], ["Se", "3a", 0, 0, 0.6161]], "relaxed_in": "r²SCAN+rVV10", "starting_structure": "a calculated one from the Materials Project"}, "ground_state": {"method": "r²SCAN+rVV10", "program": "our DFT code", "energy_above_hull_meV_per_atom": 27, "magnetic_order": "none"}, "notes_on_the_results": {"notes": ["Aligned by the mean electrostatic potential, HSE06's valence-band top lies 0.29 eV below r²SCAN+rVV10's, and its conduction-band bottom 0.27 eV above r²SCAN+rVV10's, whose gap is 1.17 eV with the supercell's settings. Unless it is said below, a deep level stays put while those edges move, so its depth changes by that edge's shift.", "The level (0/−1) isn't given: a further hole may well be held like the one before it, but this method can't show how deeply. At the level (−1/−2) the hole is localised on a single Se (one with 3 Cd neighbours), though it is at the point of spreading. Its energy is taken from the orbital that it empties, in the distorted cell with that orbital filled, since r²SCAN would spread it out, and moves with the valence-band top from r²SCAN to HSE06. In our tests holes that spread this far over their neighbours came out 0.2 to 0.3 eV too deep in a cell of the usual size.", "At a charge of −2, its 4 nearest Se (at first 2.43 to 2.50 Å away) move by up to 0.2 Å inwards. At a charge of +2, one Se atom nearby moves 3.1 Å, into the empty site, and then has 3 Se at 2.46 to 2.65 Å. At a charge of −1 the defect has the localised hole. 52% of its orbital is on one Se. The Se's 3 bonds to Cd, of 2.56 Å, lengthen by 0.05 Å. The Se moves 0.42 Å relative to those neighbours.", "At a charge of 0 it or the atoms near it can rearrange, but the best such structure that was found misses being stable by 0.12 eV where it comes nearest: its 4 nearest Se (at first 2.43 to 2.50 Å away) move by up to 0.6 Å inwards, and two Se have formed a bond of 2.43 Å.", "These energies put the crystal 27 meV per atom above its competing phases of other formulas, which is within the functional's error, so it is taken as level with them, which narrows the chemical potentials' range or fixes them.", "The following capture's numbers are only for information, and aren't settled, since the carrier is loosely trapped, and in GaN such a one's emission came out 0.8 eV too low. At a charge of −1 the defect can capture an electron from the conduction-band bottom, which frees 0.98 eV. The atoms then move, by 6.3 amu^½ Å in mass-weighted distance, and give 0.40 eV to phonons, so the emission peaks at 0.58 eV. Of that relaxation, 0.09 eV is the correction for the cell's size, mostly for the ions' polarisation beyond it. The motion and its forces are only those within the cell. By the forces that set off that motion, the phonons' mean energy is 13 meV, and so the Huang–Rhys factor is 31. That makes the band 0.17 eV wide at half its height in the cold, and 0.34 eV at 300 K. The two states' parabolas cross 0.21 eV up, which is the classical barrier to capture without light. Any error in HSE06's gap passes into these energies.", "These further numbers aren't settled. By r²SCAN+rVV10's own states, at +4, +3, +2, +1, 0 and −2, without the trapped one, (+2/0) lies 0.17 eV above the valence-band top, and (0/−2) lies 0.37 eV above the valence-band top.", "Whether a charge more positive than 0 is stable isn't known, since that turns on an energy that this method can't give.", "These numbers aren't settled, and are only for information. The charges that came out stable are +2, −1 and −2. With the Fermi level at the valence-band top, the formation energy came out at 2.16 eV or less at a charge of 0. A bound isn't a run's energy, but that of the next charge with a weakly bound carrier added. Counted from the valence-band top, the runs put the level (+2/−1) at 0.11 eV.", "With the Fermi level less than 0.23 eV below the conduction-band bottom its energy is below zero, so it would form until it had pushed the Fermi level back.", "At a charge of +2 it has in effect become Se on Zn's site beside a vacancy of Se. No barrier to that change was calculated, so a plain vacancy may persist, with other levels. Only the nearest neighbours are listed, so longer bonds may be left out.", "The remaining notes are on the crystal's structure and ground state.", "Another structure of this formula, one built by analogy in space group I-42d, lies 23 meV per atom below the crystal."]}, "run_times": {"this_property": ["Our DFT code, r²SCAN single point, 2 runs (4 atoms): 5 s (108 k-points) and 7 s (392 k-points) on 4 vCPUs (AMD EPYC).", "Our DFT code, r²SCAN single point with band energies, 2 runs (4 atoms, 108 k-points): 4 s (bands at 3 k-points) and 7 s (bands at 68 k-points) on 4 vCPUs (AMD EPYC).", "Our DFT code, HSE06 single point (4 atoms, 196 k-points): 29 s on 16 vCPUs (Intel Xeon).", "Our DFT code, r²SCAN single point with band energies (4 atoms, 196 k-points, bands at 4 k-points): 8 s on 4 vCPUs (Intel Xeon).", "Our DFT code, r²SCAN DFPT Γ-point phonons, permittivity and Born charges with their ground state (4 atoms, 256 k-points, 864-point k-mesh for the density and further k-points of its own for the field's response): 17 s on 16 vCPUs (AMD EPYC).", "pydefect, finite-size charge corrections, 35 runs: 2 to 3 s each on 4 vCPUs (AMD EPYC), summing to 81 s.", "Its runs, timed or not, include those on the perfect crystal, and any on an element, but not those behind its hull of competing phases."]}}